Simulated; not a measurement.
{"formula": "PtSnO4", "space_group": "I4_1md", "property": "surface energy and band edges", "of": {"face": "(1 0 1)", "terminations": ["O, with PtO2 at 0.26 Å, O at 0.50 Å and Pt at 1.41 Å beneath it as cut", "Sn, with O at 0.86 Å beneath it as cut"]}, "method": {"name": "r²SCAN on a slab", "program": "dft"}, "notes": ["The cut breaks 13.3 Sn–O (2.03 to 2.07 Å) and 3.3 Pt–O (2.04 Å) bonds per nm², for the two new faces together.", "The slab's two sides differ, so its energy and stress are their means, and any pair of numbers is in the order of the terminations.", "The slab is bare and stoichiometric. A learned potential (PET-OMat) chose its cut.", "The values leave out spin–orbit coupling.", "The remaining notes are on the crystal's structure and ground state.", "In our tests on compounds of Rh, Ir, Pd, Pt or Au with oxygen or a halogen, the gap in r²SCAN was typically 30 to 50% narrower than HSE06's, which may itself be too wide."], "caution": "Some of these results are doubtful; see the notes after them.", "structure": {"cell": {"a": 6.564, "c": 6.4}, "sites": [["Pt", "4a", 0, 0, 0], ["Sn", "4a", 0, 0, 0.4945], ["O", "8b", 0, 0.3073, 0.0001], ["O", "8b", 0, 0.309, 0.4929]], "relaxed_in": "r²SCAN", "starting_structure": "a calculated one, made by putting other elements into a structure from the Materials Project or the Crystallography Open Database and relaxing it with the learned potential PET-OMat", "slab": {"atoms": 60, "thickness_A": 22.9, "surface_cell": {"a": 5.64, "b": 5.64, "gamma": 108.8}}}, "values": {"mean_surface_energy_J_per_m2": null, "ionisation_energy_eV": null, "electron_affinity_eV": null}, "ground_state": {"method": "r²SCAN", "program": "dft", "energy_above_hull_meV_per_atom": 18, "magnetic_order": "none"}, "notes_on_the_results": {"notes": ["As cut, the slab has an electric field inside, from a polar cut or from charge that passes between its sides, and it wasn't relaxed. Another termination of this face needn't have one. Such a field tilts a slab's levels, and makes its energy depend on its thickness. So its figures are unreliable, and none is given as a value."], "on_the_method": {"known_error": "None applies, since it gives no value."}}, "run_times": {"this_property": ["The learned potential PET-OMat, first guess at the structure, which DFT may not use (12 atoms): 11 s on 4 vCPUs (AMD EPYC).", "The learned potential PET-OMat, screening and relaxations of candidate slabs, 4 runs (at most 128 atoms): from 80 s (1 face) to 6.6 min (13 faces) on 16 vCPUs, summing to 13 min.", "r²SCAN relaxation in a fixed cell, 8 runs (cell with vacuum): from 21 s (48 atoms, 9 k-points, 6 steps) to 6.3 min (72 atoms, 28 k-points, 13 steps) on 16 vCPUs, summing to 14 min.", "r²SCAN single point, 20 runs: from 20 s (60 atoms, 16 k-points, cell with vacuum) to 7.5 min (120 atoms, 50 k-points, cell with vacuum) on 16 vCPUs, summing to 38 min.", "r²SCAN single point, 5 runs: from 9 s (12 atoms, 200 k-points) to 34 s (24 atoms, 48 k-points) on 4 vCPUs, summing to 1.8 min.", "r²SCAN single point with band energies, 3 runs (cell with vacuum): from 84 s (60 atoms, 25 k-points, bands at 38 k-points) to 7.1 min (72 atoms, 60 k-points, bands at 22 k-points) on 16 vCPUs (Intel Xeon), summing to 10 min.", "r²SCAN single point with band energies, 2 runs (12 atoms, bands at 1 k-point): 6 s (4×4×4 k-mesh) and 7 s (5×5×5 k-mesh) on 4 vCPUs (Intel Xeon).", "HSE06 single point with band energies (12 atoms, 5×5×5 k-mesh, bands at 4 k-points): 30 s on 16 vCPUs (Intel Xeon).", "HSE06 single point, 3 runs (cell with vacuum): from 42 s (36 atoms, 9 k-points) to 3.6 min (48 atoms, 16 k-points) on 16 vCPUs (Intel Xeon), summing to 7.6 min.", "Together these used 22 vCPU-hours.", "These runs were for 6 cuts of its faces together."]}}